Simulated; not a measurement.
{"formula": "C3H3AgN2", "space_group": "Pbca", "property": "orbital make-up of the electronic states", "method": {"name": "r²SCAN+rVV10, with Löwdin's projections of the states", "program": "our DFT code", "known_error": "In our tests on 61 crystals, our DFT code and VASP agreed within 0.05 eV on a centre and 1 point on a share nine times in ten, but another choice of orbitals often changes a share by 10 to 60% of itself, and typically moves a centre by 0.1 eV, or by 0.3 for an early metal's d and 0.7 for a metal's p."}, "notes": ["Our DFT code projects the states on free atoms' orbitals, made orthogonal by Löwdin's method, and our own script averages over energy, so counts and shares are approximate.", "A shell's centre is the mean energy of the middle 80% of its filled states, over all its element's atoms, and its marks are the means around their 10% and 90% points. Its count includes its share of the bonds, so a formally empty shell has one too.", "What a shell has below the lowest energy that is counted, as in the 2s bands of N, O and F, is left out, so its count can be short.", "Energies are from the valence-band top, and states are counted down to −12 eV. A shell may have gaps between its marks, so its centre is a mean and needn't be a level. Weight in a distant band can pull a mark far out, and the centre too.", "The shares of the highest filled and the lowest empty state are means over any states that are degenerate with them. Those within 0.3 eV can differ, since a flatter band nearby can outweigh that state.", "The remaining notes are on the crystal's structure and ground state.", "The gap in r²SCAN+rVV10 is typically 20 to 30% too narrow, by our tests."], "caution": "Some of these results are doubtful; see the notes after them.", "structure": {"cell": {"a": 5.991, "b": 6.376, "c": 20.311}, "sites": [["Ag", "8c", 0.2185, 0.1746, 0.0036], ["C", "8c", 0.0218, 0.6239, 0.8076], ["C", "8c", 0.1435, 0.2213, 0.6551], ["C", "8c", 0.1894, 0.5762, 0.8527], ["N", "8c", 0.0771, 0.232, 0.5921], ["N", "8c", 0.1281, 0.6404, 0.9127], ["H", "8c", 0.0191, 0.5896, 0.7557], ["H", "8c", 0.1515, 0.0006, 0.8455], ["H", "8c", 0.1967, 0.7153, 0.1694]], "relaxed_in": "r²SCAN+rVV10", "starting_structure": "a measured one from the Crystallography Open Database"}, "values": {"filled_shells": {"Ag 4d": {"electrons_per_atom": 9.7, "centre_eV": -3.07, "lower_mark_eV": -4.6, "upper_mark_eV": -1.6}, "C 2p": {"electrons_per_atom": 2.9, "centre_eV": -4.99, "lower_mark_eV": -9.7, "upper_mark_eV": -1.0}, "N 2p": {"electrons_per_atom": 3.4, "centre_eV": -4.78, "lower_mark_eV": -9.7, "upper_mark_eV": -1.0}, "H 1s": {"electrons_per_atom": 0.7, "centre_eV": -6.89, "lower_mark_eV": -10.0, "upper_mark_eV": -4.6}}, "shares_within_0.3_eV_of_the_valence_band_top_percent": {"Ag 4d": 50, "N 2p": 22, "C 2p": 5, "the rest": 23}, "shares_within_0.3_eV_of_the_conduction_band_bottom_percent": {"N 2p": 10, "C 2p": 10, "Ag 4d": 4, "H 1s": 1, "the rest": 76}, "shares_of_the_highest_filled_state_percent": {"Ag 4d": 49, "N 2p": 22, "C 2p": 5, "the rest": 23}, "shares_of_the_lowest_empty_state_percent": {"C 2p": 10, "N 2p": 10, "Ag 4d": 2, "H 1s": 1, "the rest": 77}}, "ground_state": {"method": "r²SCAN+rVV10", "program": "our DFT code", "energy_above_hull_meV_per_atom": 303, "magnetic_order": "none"}, "notes_on_the_results": {"notes": ["The rest of the states lies in shells that aren't named, such as most elements' outer s, or in no orbital, as between the atoms. At the conduction-band bottom it is so large that the named shells are a poor description. Most metals' empty p shells aren't projected on, so their neighbours' counts and shares take in part of that weight.", "The remaining notes are on the crystal's structure and ground state.", "Its volume ends 7% smaller and its cell's a ends 7% shorter than in the measured structure from which it began. The calculation leaves out thermal and zero-point expansion."]}, "run_times": {"this_property": ["Our DFT code, r²SCAN+rVV10 single point with density of states (72 atoms, 60 k-points, 270-point k-mesh for the density of states): 2.3 min on 16 vCPUs (AMD EPYC)."]}}